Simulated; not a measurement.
{"formula": "C14H26N2O10", "space_group": "P1", "property": "Bader charges", "method": {"name": "r²SCAN+rVV10, with Bader's analysis of the density", "program": "our DFT code", "known_error": "In our tests on over 100 crystals, our DFT code's and VASP's mean charges of an element differed by 0.01 e in the median, and by about 0.3 e at most, in perchlorates, where our DFT code's match a calculation with all the electrons."}, "notes": ["Sites are numbered by element in the order of the structure's list, and are given only where an element's atoms differ by 0.05 e or more.", "A Bader charge is not an oxidation state: in a salt it's usually smaller, and in an alloy it also counts how the atoms share the space.", "Our own script averages the atoms' charges, and gives any maximum of the density on a bond between two like atoms of a non-metal or metalloid to those atoms.", "The remaining notes are on the crystal's structure and ground state.", "In a crystal of molecules, the gap in r²SCAN+rVV10 was typically 35 to 45% narrower than by G₀W₀ in our tests."], "values": {"mean_charges_e": {"C": 0.67, "H": 0.2, "O": -1.25, "N": -1.11}, "charges_of_unlike_sites_e": {"C1": 1.67, "C2": 1.72, "C3": -0.04, "C4": 0.54, "C5": 0.27, "C6": 0.25, "C7": 0.29, "C8": 0.27, "C9": 0.26, "C10": 0.27, "C11": 0.56, "C12": -0.03, "C13": 1.68, "C14": 1.73, "H1": 0.09, "H2": 0.65, "H3": 0.08, "H4": 0.12, "H5": 0.06, "H6": 0.09, "H7": 0.09, "H8": 0.07, "H9": 0.06, "H10": 0.54, "H11": 0.63, "H12": 0.11, "H13": 0.09, "H14": 0.07, "H15": 0.08, "H16": 0.63, "H17": 0.53, "H18": 0.06, "H19": 0.07, "H20": 0.1, "H21": 0.09, "H22": 0.03, "H23": 0.11, "H24": 0.08, "H25": 0.09, "H26": 0.66, "O1": -1.27, "O2": -1.26, "O3": -1.28, "O4": -1.25, "O5": -1.19, "O6": -1.2, "O7": -1.28, "O8": -1.25, "O9": -1.25, "O10": -1.26}, "mean_basin_volumes_Å3": {"C": 7.0, "H": 4.9, "O": 16.9, "N": 8.4}}, "structure": {"cell": {"a": 5.803, "b": 7.497, "c": 10.626, "alpha": 69.17, "beta": 73.63, "gamma": 86.11}, "sites": [["C", "1a", 0, 0, 0], ["C", "1a", 0.0017, 0.9561, 0.6976], ["C", "1a", 0.188, 0.0521, 0.8592], ["C", "1a", 0.2089, 0.9341, 0.7643], ["C", "1a", 0.2173, 0.2934, 0.2377], ["C", "1a", 0.288, 0.6352, 0.1741], ["C", "1a", 0.332, 0.1024, 0.2575], ["C", "1a", 0.5228, 0.4016, 0.314], ["C", "1a", 0.5729, 0.8688, 0.3887], ["C", "1a", 0.6366, 0.2094, 0.336], ["C", "1a", 0.6797, 0.4288, 0.839], ["C", "1a", 0.6965, 0.5512, 0.6854], ["C", "1a", 0.8767, 0.4958, 0.5723], ["C", "1a", 0.88, 0.4743, 0.8926], ["H", "1a", 0.0854, 0.2947, 0.3337], ["H", "1a", 0.1065, 0.4877, 0.6739], ["H", "1a", 0.164, 0.2014, 0.8005], ["H", "1a", 0.1343, 0.3288, 0.1522], ["H", "1a", 0.2062, 0.7814, 0.8272], ["H", "1a", 0.1503, 0.6329, 0.2688], ["H", "1a", 0.1942, -0.0083, 0.2889], ["H", "1a", 0.2066, 0.6571, 0.0894], ["H", "1a", 0.3607, 0.049, 0.882], ["H", "1a", 0.3232, 0.0409, 0.4641], ["H", "1a", 0.3272, 0.4583, 0.8857], ["H", "1a", 0.3904, 0.4055, 0.409], ["H", "1a", 0.4272, 0.7446, 0.1434], ["H", "1a", 0.4333, 0.7568, 0.4286], ["H", "1a", 0.4633, 0.1009, 0.1613], ["H", "1a", 0.5592, -0.0307, 0.6978], ["H", "1a", 0.5342, 0.453, 0.109], ["H", "1a", 0.5211, 0.5456, 0.6685], ["H", "1a", 0.6726, 0.8482, 0.4649], ["H", "1a", 0.662, 0.5117, 0.2815], ["H", "1a", 0.6938, 0.8723, 0.2886], ["H", "1a", 0.699, 0.2775, 0.8475], ["H", "1a", 0.7138, 0.1736, 0.4239], ["H", "1a", 0.7365, 0.6998, 0.6688], ["H", "1a", 0.7732, 0.2083, 0.2417], ["H", "1a", 0.7878, 0.9113, 0.9204], ["O", "1a", 0.0425, -0.0082, 0.5696], ["O", "1a", 0.0375, 0.0356, 0.0962], ["O", "1a", 0.0927, 0.4965, 0.8098], ["O", "1a", 0.0995, 0.4718, 0.5819], ["O", "1a", 0.4247, -0.0115, 0.6555], ["O", "1a", 0.459, 0.4528, 0.9283], ["O", "1a", 0.7897, 0.9289, 0.7814], ["O", "1a", 0.7941, 0.9194, 0.0156], ["O", "1a", 0.8226, 0.4802, 0.4738], ["O", "1a", 0.8319, 0.482, 0.0117], ["N", "1a", 0.4003, 0.4465, 0.2011], ["N", "1a", 0.4567, 0.0554, 0.3694]], "relaxed_in": "r²SCAN+rVV10", "starting_structure": "a measured one from the Crystallography Open Database"}, "ground_state": {"method": "r²SCAN+rVV10", "program": "our DFT code", "energy_above_hull_meV_per_atom": 146, "magnetic_order": "none"}, "notes_on_the_results": {"notes": ["The remaining notes are on the crystal's structure and ground state.", "Its volume ends 7% smaller than in the measured structure from which it began. The calculation leaves out thermal and zero-point expansion."]}, "run_times": {"this_property": ["Our DFT code, r²SCAN+rVV10 single point with Bader charges (52 atoms, 120 k-points): 38 s on 16 vCPUs (AMD EPYC)."]}}